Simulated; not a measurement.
{"formula": "(NH4)2Zn(H2P2O7)2·2H2O", "space_group": "P-1", "property": "band gap", "method": {"name": "HSE06, without phonons or spin–orbit coupling, but for the values that name the coupling", "program": "dft", "known_error": "In our tests on crystals of molecules or rare-gas atoms, HSE06's gap was 2 to 4.6 eV narrower than our G₀W₀'s and 3.8 narrower than one measured band gap, though 0.3 above one edge of absorption."}, "notes": ["Coordinates of k are in the reciprocal axes of the conventional cell."], "values": {"band_gap_eV": 7.18, "gap_type": "indirect, but nearly direct", "valence_top_at": "zone-boundary point k = (0, 0.5, 0)", "conduction_bottom_at": "Γ", "least_direct_gap_eV": 7.21, "least_direct_gap_at": "Γ", "band_gap_with_spin_orbit_eV": 7.17}, "structure": {"cell": {"a": 6.951, "b": 7.183, "c": 7.731, "alpha": 79.64, "beta": 68.9, "gamma": 87.53}, "sites": [["N", "2i", 0.4219, 0.7882, 0.1952], ["H", "2i", 0.1051, 0.2084, 0.6621], ["H", "2i", 0.1236, 0.3417, 0.7996], ["H", "2i", 0.2491, 0.4753, 0.0408], ["H", "2i", 0.322, 0.8929, 0.1751], ["H", "2i", 0.3633, 0.6592, 0.1959], ["H", "2i", 0.4392, 0.7857, 0.3225], ["H", "2i", 0.4048, 0.2172, 0.4385], ["H", "2i", 0.4367, 0.1852, 0.9112], ["Zn", "1a", 0, 0, 0], ["P", "2i", 0.1463, 0.2333, 0.2713], ["P", "2i", 0.27, 0.7148, 0.7355], ["O", "2i", 0.046, 0.2348, 0.7907], ["O", "2i", 0.0955, 0.7316, 0.6413], ["O", "2i", 0.1861, 0.1104, 0.1227], ["O", "2i", 0.2092, 0.1554, 0.4358], ["O", "2i", 0.2466, 0.5177, 0.8501], ["O", "2i", 0.255, 0.4309, 0.1744], ["O", "2i", 0.2615, 0.8748, 0.8382], ["O", "2i", 0.4641, 0.7327, 0.5505]], "relaxed_in": "r²SCAN+rVV10", "starting_structure": "a measured one from the Crystallography Open Database"}, "ground_state": {"method": "r²SCAN+rVV10", "program": "dft", "energy_above_hull_meV_per_atom": 1, "band_gap_eV": 5.73, "magnetic_order": "none"}, "notes_on_the_results": {"notes": ["The gap with spin–orbit coupling is HSE06's, less the 0.01 eV that the coupling takes from the gap in r²SCAN on this structure.", "The remaining notes are on the crystal's structure and ground state.", "Its volume ends 5% smaller than in the measured structure from which it began. The calculation leaves out thermal and zero-point expansion."]}, "run_times": {"this_property": ["HSE06 single point with band energies (39 atoms, 18 k-points, bands at 7 k-points): 24 s on 16 vCPUs (AMD EPYC).", "r²SCAN single point, 2 runs (39 atoms): 8 s (36 k-points) and 15 s (120 k-points) on 16 vCPUs (AMD EPYC).", "r²SCAN single point with band energies, 2 runs (39 atoms, 36 k-points): 12 s (bands at 29 k-points) and 18 s (bands at 124 k-points) on 16 vCPUs (AMD EPYC).", "r²SCAN+SOC single point with band energies (39 atoms, 36 k-points, with a search for the band edges over many further k-points): 22 s on 16 vCPUs (AMD EPYC).", "Together these used 26 vCPU-minutes.", "Of these, the runs added for a study of the band edges with spin–orbit coupling (methods run: r²SCAN, r²SCAN+SOC) used 20 vCPU-minutes.", "A calculation may also rest on runs that weren't added for it."]}}